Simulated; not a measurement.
{"formula": "YVO4", "space_group": "I4_1/a", "property": "spin–orbit splittings at the band edges", "method": {"name": "r²SCAN with spin–orbit coupling", "program": "dft", "known_error": "In our tests on 11 semiconductors with no atom heavier than tellurium, r²SCAN's split-off energies were typically 5% under the measured ones (in Carrier and Wei, arXiv:cond-mat/0403409), while its gaps are usually too narrow, and its spin splittings have had only one test against measurement (Sakano et al., arXiv:1205.3005)."}, "notes": ["The bands, and so the gap, were made self-consistent with spin–orbit coupling, with no atom moved.", "The crystal has an inversion, which with time reversal keeps every level twofold, so no band's spins are split.", "The remaining notes are on the crystal's structure and ground state.", "A real form can lie above another if it is made at high pressure or temperature. DFT can also misrank two forms, as r²SCAN puts rutile above anatase, and hcp Co above bcc.", "In our tests on thirteen oxides of pentavalent V, the gap in r²SCAN was from 13% narrower than the measured one to 30% wider, and more often wider."], "values": {"r²SCAN_gap_without_the_coupling_eV": 3.17, "r²SCAN_gap_with_the_coupling_eV": 3.17, "valence_top_at": "Γ", "conduction_bottom_at": "Γ", "valence_spin_splitting_meV": 0, "valence_spin_splitting_coefficient_α_eV_Å": 0, "conduction_spin_splitting_meV": 0, "conduction_spin_splitting_coefficient_α_eV_Å": 0}, "measured": ["Measured on YVO4 (I41/amd): band gap 3.7 eV (phosphor host, Eu activated).", "Measured on YVO4 (zircon, I41/amd): band gap 3.8 eV (single crystal, optical absorption and reflectance)."], "structure": {"origin_choice": 2, "cell": {"a": 5.028, "c": 11.203}, "sites": [["Y", "4a", 0, 0.25, 0.125], ["V", "4b", 0, 0.25, 0.625], ["O", "16f", 0.1446, 0.0034, 0.2946]], "relaxed_in": "r²SCAN", "starting_structure": "a calculated one from the Open Quantum Materials Database"}, "ground_state": {"method": "r²SCAN", "program": "dft", "energy_above_hull_meV_per_atom": 23, "magnetic_order": "none"}, "notes_on_the_results": {"notes": ["Without the coupling, neither edge is a threefold level that lies clear of the other bands, so no split-off energy is given.", "The remaining notes are on the crystal's structure and ground state.", "The crystal's relaxation began in space group C2/c with 12 atoms in the primitive cell, and ended within 0.03 Å of the higher symmetry of space group I4_1/a.", "The crystal lies 23 meV per atom above another structure of this formula, a measured one (COD 9009764) in space group I4_1/amd."]}, "run_times": {"this_property": ["r²SCAN+SOC single point with band energies (12 atoms, 75 k-points, with a search for the band edges): 54 s on 16 vCPUs (Intel Xeon)."]}}